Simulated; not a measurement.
{"material": "AlN with Zn on 8.33% of the cation sites and Si on 8.33% of the cation sites, as a (0001) film at -1% biaxial strain", "series": ["AlN with 4 X on cation sites and 4 Si on cation sites, in a cell of 48 formula units, as a film at -1% strain: the element X changes", "AlN with 4 Zn on cation sites and 4 X on cation sites, in a cell of 48 formula units, as a film at -1% strain: the element X changes", "AlN with 4 Zn on cation sites and 4 Si on cation sites, in a cell of 48 formula units, as a film: the strain changes", "AlN with n Zn on cation sites and n Si on cation sites, in a cell of 48 formula units, as a film at -1% strain: the number n changes"], "method": "Plane-wave PAW DFT in our DFT code, with static nuclei, in a neutral periodic cell of 48 formula units, Al40Zn4Si4N48. Structures were searched with the learned potential PET-MAD, which also proposed the steps, and relaxed on r²SCAN+rVV10's forces at the k-point (¼, ¼, ¼). Values in r²SCAN, PBEsol and LDA are each relaxed again in that functional, on its own lattice, and HSE06's are single points on the r²SCAN+rVV10 structures. Energies, gaps and charges are taken on four k-points that include Γ, after a search for lower electronic states, which also tries spin in the main method, and in the others if the gap is narrow. A gap is between the last filled and the first empty level there, a defect's included. The smooth cutoff is centred at 570 eV, or 510 eV in HSE06. The film is a bulk cell with no surfaces, whose plane is held at this strain from the same composition's stress-free wurtzite phase (positive is tensile). Its height is free. The cations are in one fixed quasi-random arrangement. Coordinations are Hoppe's effective ones, with their weighted bond lengths. The layered structure is the wurtzite's own cell, relaxed with each column's mean buckling held at zero, so it needn't be a minimum. Two cells' levels are lined up by the mean electrostatic potential at their N atoms. There is no vibrational, surface or interface energy.", "known_errors": ["The checks against measurements give mean differences, for r²SCAN+rVV10 unless another method is named. Our marks were set beforehand. A value's is in brackets, and changes between compositions or stresses have to be within 50% of their size, with 80% going the right way.", "The lattice constant a, against AlScN and GaScN films: 0.8% off on 13 values (mark 1%); the changes are 31% off; 9 of 9 go the right way. This met our marks.", "The ratio c/a, against AlScN, AlBN, GaScN and ZnMgO films: 0.9% off on 20 values (mark 1.5%); the changes are 33% off; 12 of 12 go the right way. This met our marks.", "The HSE06 gap, against AlScN, AlBN, AlYN and ZnMgO films: 12% off on 13 values (mark 10%); the changes are 39% off; 7 of 8 go the right way. This missed our marks.", "The dopant's share past which rock salt is lower than wurtzite, against where it first appears in films: 33% off on 4 values (mark 25%). This missed our marks. It's 49% against 35 to 40% in AlScN, 37% against 58% in ZnMgO, and 19% against 30% in AlCrN.", "Other dopants weren't checked, nor the effects of vacancies or strain.", "VASP's r²SCAN+rVV10 differs by 1% on 7 energies (of 339 meV per formula unit on average).", "In undoped crystals, on 33 energies (of 350 meV per formula unit on average), the differences from the RPA are 3% for r²SCAN+rVV10, 5% for r²SCAN, 9% for PBEsol, 6% for LDA and 4% for HSE06.", "A doped cell's stress-free phases are searched twice, the second time harder. So a lower form may remain.", "Another quasi-random arrangement of the dopants changed 36 energies between phases by 5% on average, and 27 meV per formula unit at most."], "energy_over_the_wurtzite_phase_meV_per_formula_unit": {"layered hexagonal (held flat)": {"r²SCAN+rVV10": 532.0, "r²SCAN": 534.0, "PBEsol": 490.3, "LDA": 503.3, "HSE06": 529.8, "methods_agree_on_the_sign": "yes"}}, "lowest_of_these": {"r²SCAN+rVV10": "wurtzite", "r²SCAN": "wurtzite", "PBEsol": "wurtzite", "LDA": "wurtzite", "HSE06": "wurtzite"}, "changes": {"from": "AlN with Zn on 8.33% of the cation sites and Si on 8.33% of the cation sites, as a (0001) film at 0% biaxial strain", "the layered hexagonal (held flat) phase's energy over the wurtzite phase's, in meV per formula unit": {"r²SCAN+rVV10": 76.0, "r²SCAN": 73.9, "PBEsol": 74.8, "LDA": 78.5, "HSE06": 75.4, "methods_agree_on_the_sign": "yes"}, "the wurtzite phase's gap, in eV": {"r²SCAN+rVV10": 0.11, "r²SCAN": 0.11, "PBEsol": 0.09, "LDA": 0.1, "HSE06": 0.12, "methods_agree_on_the_sign": "yes"}, "the wurtzite phase's last filled and first empty levels, in eV": {"HSE06": [-0.04, 0.09]}}, "phases": {"wurtzite": {"search": "PET-MAD relaxed 17 starts, of which 17 kept this phase, and r²SCAN+rVV10 refined 1.", "r²SCAN+rVV10": {"a_A": 3.07, "c_A": 5.016, "c_over_a": 1.634, "mean_u": 0.3779, "least_and_most_buckling_of_a_column_A": [0.53, 0.68], "volume_per_cation_site_A3": 20.47, "by_element": {"Al": {"coordination": 3.9, "bond_A": 1.874, "bader_charge_e": 2.5}, "Zn": {"coordination": 4.0, "bond_A": 2.0, "bader_charge_e": 1.1}, "Si": {"coordination": 4.0, "bond_A": 1.772, "bader_charge_e": 3.15}, "N": {"coordination": 3.9, "bond_A": 1.869, "bader_charge_e": -2.44}}, "mean_stress_in_the_plane_GPa": -5.0}, "r²SCAN": {"a_A": 3.074, "c_A": 5.022}, "PBEsol": {"a_A": 3.078, "c_A": 5.027}, "LDA": {"a_A": 3.053, "c_A": 4.987}, "gap_eV": {"r²SCAN+rVV10": 3.96, "r²SCAN": 3.97, "PBEsol": 3.29, "LDA": 3.54, "HSE06": 4.81}}, "layered hexagonal (held flat)": {"r²SCAN+rVV10": {"a_A": 3.07, "c_A": 4.545, "c_over_a": 1.481, "mean_u": 0.5, "least_and_most_buckling_of_a_column_A": [0.0, 0.0], "volume_per_cation_site_A3": 18.54, "by_element": {"Al": {"coordination": 3.3, "bond_A": 1.797, "bader_charge_e": 2.52}, "Zn": {"coordination": 3.2, "bond_A": 1.87, "bader_charge_e": 1.11}, "Si": {"coordination": 3.3, "bond_A": 1.702, "bader_charge_e": 3.18}, "N": {"coordination": 3.3, "bond_A": 1.792, "bader_charge_e": -2.46}}, "mean_stress_in_the_plane_GPa": -38.8}, "r²SCAN": {"a_A": 3.074, "c_A": 4.569}, "PBEsol": {"a_A": 3.078, "c_A": 4.538}, "LDA": {"a_A": 3.053, "c_A": 4.485}, "gap_eV": {"r²SCAN+rVV10": 3.77, "r²SCAN": 3.75, "PBEsol": 3.11, "LDA": 3.39, "HSE06": 4.5}, "last_filled_and_first_empty_levels'_shifts_from_the_wurtzite_phase_eV": {"HSE06": [0.94, 0.63]}}}, "r²SCAN+rVV10_structure_of_the_wurtzite_phase": {"cell_A": [[9.209, 0.0, 0.0], [0.0, 10.634, 0.0], [0.0, 0.0, 10.032]], "fractional_positions": {"Al": "0.9985 0.9993 0.9984; 0.1676 0.2494 0.9975; 0.0011 0.1667 0.2497; 0.1655 0.4142 0.2507; 0.0023 0.9996 0.5011; 0.1692 0.2481 0.5021; 0.9995 0.1671 0.7500; 0.1687 0.4168 0.7467; 0.0004 0.4991 0.9963; 0.1689 0.7500 0.9974; 0.9987 0.6655 0.2526; 0.1681 0.9183 0.2509; 0.0008 0.5015 0.5030; 0.1628 0.7520 0.5023; 0.0003 0.6675 0.7505; 0.1658 0.9168 0.7518; 0.3351 0.9985 0.9958; 0.5010 0.2504 0.9989; 0.3338 0.1656 0.2492; 0.4983 0.4159 0.2481; 0.4965 0.2485 0.5026; 0.3348 0.1652 0.7510; 0.3327 0.5012 0.9992; 0.4993 0.7475 0.9949; 0.5012 0.9198 0.2520; 0.5015 0.7519 0.5002; 0.5005 0.9158 0.7511; 0.8319 0.2516 0.9964; 0.6640 0.1673 0.2520; 0.6641 0.0000 0.5005; 0.8332 0.2476 0.5006; 0.6652 0.1671 0.7496; 0.8327 0.4170 0.7491; 0.6676 0.5003 0.9957; 0.8321 0.7509 0.9960; 0.8312 0.9197 0.2542; 0.6654 0.5003 0.5003; 0.8349 0.7523 0.5023; 0.6672 0.6670 0.7480; 0.8338 0.9174 0.7495", "Zn": "0.3326 0.0003 0.5054; 0.5001 0.4172 0.7520; 0.3343 0.6682 0.7501; 0.6675 0.0008 0.9998", "Si": "0.3331 0.6628 0.2507; 0.3319 0.4978 0.4989; 0.8354 0.4168 0.2518; 0.6689 0.6658 0.2536", "N": "0.9983 0.9993 0.1886; 0.1661 0.2515 0.1871; 0.0007 0.1688 0.4374; 0.1724 0.4218 0.4387; 0.0000 0.0025 0.6889; 0.1662 0.2498 0.6898; 0.9991 0.1679 0.9406; 0.1677 0.4174 0.9385; 0.9912 0.4954 0.1925; 0.1764 0.7423 0.1943; 0.9980 0.6644 0.4377; 0.1575 0.9106 0.4330; 0.0000 0.4994 0.6891; 0.1563 0.7547 0.6854; 0.0006 0.6654 0.9438; 0.1650 0.9158 0.9431; 0.3343 0.9980 0.1870; 0.5004 0.2523 0.1897; 0.3323 0.1769 0.4325; 0.4917 0.4237 0.4380; 0.3322 0.9987 0.7035; 0.4991 0.2419 0.6854; 0.3338 0.1677 0.9415; 0.4992 0.4195 0.9561; 0.3305 0.5073 0.1945; 0.5016 0.7353 0.1970; 0.3330 0.6571 0.4302; 0.5071 0.9103 0.4342; 0.3244 0.4968 0.6672; 0.5107 0.7528 0.6818; 0.3326 0.6648 0.9508; 0.4933 0.9088 0.9386; 0.6676 0.0018 0.2006; 0.8320 0.2623 0.1921; 0.6660 0.1702 0.4392; 0.8340 0.4167 0.4277; 0.6680 0.0005 0.6888; 0.8343 0.2519 0.6870; 0.6673 0.1778 0.9354; 0.8343 0.4188 0.9390; 0.6772 0.5046 0.1974; 0.8229 0.7452 0.1927; 0.6685 0.6650 0.4273; 0.8340 0.9171 0.4412; 0.6774 0.5050 0.6819; 0.8340 0.7495 0.6884; 0.6673 0.6653 0.9395; 0.8431 0.9110 0.9351"}}, "run_times": ["one phase's search with PET-MAD, and its r²SCAN+rVV10 relaxations in our DFT code (96 atoms): 165 s on 4 vCPUs (AMD EPYC).", "one phase's search with PET-MAD, and its r²SCAN+rVV10 relaxations in our DFT code (96 atoms): 112 s on 8 vCPUs (AMD EPYC).", "one phase's r²SCAN+rVV10 relaxations in our DFT code as a clamped film, with starts and steps from PET-MAD (96 atoms): 141 s on 8 vCPUs (Intel Xeon).", "one route's r²SCAN+rVV10 relaxations and elastic bands in our DFT code, with starts and steps from PET-MAD (96 atoms): 770 s on 8 vCPUs (Intel Xeon).", "r²SCAN+rVV10 single points in our DFT code, with a search for lower electronic states and Bader charges (96 atoms): 353 s on 8 vCPUs (Intel Xeon).", "the phases, bands and saddle relaxed again in r²SCAN, in our DFT code, with steps from PET-MAD (96 atoms): 589 s on 8 vCPUs (Intel Xeon).", "r²SCAN single points in our DFT code, with a search for lower electronic states (96 atoms): 67 s on 8 vCPUs (AMD EPYC 9755).", "the phases, bands and saddle relaxed again in PBEsol, in our DFT code, with steps from PET-MAD (96 atoms): 417 s on 8 vCPUs (Intel Xeon).", "PBEsol single points in our DFT code, with a search for lower electronic states (96 atoms): 53 s on 8 vCPUs (AMD EPYC).", "the phases, bands and saddle relaxed again in LDA, in our DFT code, with steps from PET-MAD (96 atoms): 337 s on 8 vCPUs (AMD EPYC).", "LDA single points in our DFT code, with a search for lower electronic states (96 atoms): 29 s on 8 vCPUs (AMD EPYC).", "HSE06 single points in our DFT code, with a search for lower electronic states (96 atoms): 23 s on one H100."]}